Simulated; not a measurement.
{"formula": "MgCdTe2", "space_group": "P-4m2", "property": "lattice thermal conductivity", "of": {"temperature_K": 600}, "method": {"name": "the phonons' Boltzmann equation with three-phonon, four-phonon and isotope scattering, and wave-like tunnelling between branches, on forces from r²SCAN+rVV10", "program": "The DFT code, phono3py 4.13 and FourPhonon 1.3, with our own scripts for the force constants", "known_error": "In our tests near 300 K, some in PBEsol, crystals that were too anharmonic for this method or had imaginary modes came out at 0.3 to 4 times the measured value."}, "notes": ["Mg and Cd are ordered here on sites with like surroundings, over which a real sample may mix them at random. The conductivity is the ordered model's. Scattering by disorder is left out, so the disordered alloy's may be several times lower, above all where it mixes unlike masses.", "Wavevectors q are in the reciprocal axes of the conventional cell.", "The values leave out spin–orbit coupling.", "The remaining notes are on the crystal's structure and ground state.", "The gap in r²SCAN+rVV10 is typically 20 to 30% too narrow, by our tests.", "With spin–orbit coupling a gap in r²SCAN+rVV10 is usually too narrow, so it needn't be nearer the real one than the gap without."], "caution": "Some of these results are doubtful; see the notes after them.", "values": {"conductivity_W_per_m_K": null}, "structure": {"cell": {"a": 4.589, "c": 6.454}, "sites": [["Mg", "1a", 0, 0, 0], ["Cd", "1c", 0.5, 0.5, 0.5], ["Te", "2g", 0, 0.5, 0.2445]], "relaxed_in": "r²SCAN+rVV10", "starting_structure": "a calculated one from the Materials Project"}, "ground_state": {"method": "r²SCAN+rVV10", "program": "dft", "energy_above_hull_meV_per_atom": 3, "magnetic_order": "none"}, "notes_on_the_results": {"notes": ["The conductivity isn't settled, since in displacements as large as thermal motion's at 600 K the cubic forces are 32.4% of the harmonic ones, and we trust force constants of the lattice at rest only up to 30%. Its phonons' widths are on average 3.8% of their frequencies. The fitted force constants give no imaginary phonon.", "The solution itself came to 2.18 W/(m K), as a mean over directions. That and the figures below may be far off, and count as no values. In our tests, crystals that were too anharmonic mostly came out at 0.4 to 0.9 times their measured conductivities, but CuI at 4 times. The force constants were fitted to the forces in 128 randomly displaced supercells, with Born charges found by perturbation theory with r²SCAN.", "By direction, the solution came to 2.26 W/(m K) in the plane of a and b, and 2.02 along c.", "The heat capacity is 1.21 MJ/(m³ K). In displacements as large as classical thermal motion's, the cubic forces are 32% of the harmonic ones. The strongest bonds set that figure, which says little of a loosely held atom. Over all the modes, most of which carry little heat, the phonons' widths are on average 3.8% of their frequencies, and would be 1.6% without four-phonon scattering. Four-phonon collisions make 36% of the scattering of those that carry the heat.", "Half of the heat is carried by phonons below 25 cm⁻¹, and nine tenths below 65, in a spectrum that reaches 283 and whose widest gap runs from 159 to 232. Half is carried by free paths of over 48 nm, in modes that hold 1.0% of the heat capacity. Half is carried by phonons that are faster than 1.7 km/s, and half by those that live longer than 26 ps. These medians follow whichever modes still carry the heat, so more scattering can raise them.", "By frequency, in steps of 10 cm⁻¹ from zero, the shares of the heat are 11, 23, 25, 15, 8, 5, 4, 2 and 2%, with 5% above 90. By branch, counted from the lowest at each wavevector, the first 6 carry 26, 32, 22, 8, 10 and 1%, and the other 6 together 1%.", "These are the 8 modes with the largest shares of the heat on this mesh of 3,757 wavevectors, each with its number of equivalent wavevectors, its frequency, speed and lifetime, and their joint share: branch 3 at q = (1/17, 0, 0), ×4, 15 cm⁻¹, 3.5 km/s, 130 ps, 4.7%; branch 3 at q = (1/17, 0, 1/13), ×8, 22 cm⁻¹, 3.6 km/s, 50 ps, 3.3%; branch 2 at q = (1/17, 0, 0), ×4, 9 cm⁻¹, 2.0 km/s, 190 ps, 2.3%; branch 2 at q = (1/17, 0, 1/13), ×8, 9 cm⁻¹, 1.6 km/s, 130 ps, 1.8%; branch 3 at q = (1/17, 1/17, 1/13), ×8, 25 cm⁻¹, 3.2 km/s, 36 ps, 1.7%; branch 3 at q = (1/17, 1/17, 0), ×4, 20 cm⁻¹, 3.2 km/s, 64 ps, 1.6%; branch 2 at q = (2/17, 1/17, 1/13), ×16, 18 cm⁻¹, 2.0 km/s, 54 ps, 1.6%; branch 1 at q = (0, 0, 1/13), ×2, 8 cm⁻¹, 1.9 km/s, 340 ps, 1.6%. The modes nearest Γ also stand for the longer waves that the mesh misses, so their shares, and those of the lowest frequencies, depend on the mesh. The four-phonon rates are sampled at random, so the lifetime and share of a mode that is scattered mostly that way can be far off.", "It would be 68% higher without four-phonon scattering, 1% higher with one isotope of each element, and 1% lower by relaxation times, which treat every collision as resisting the flow. Tunnelling between modes gives 3% of it, or 0.07 W/(m K), which is left out of the shares of the heat above. Our own correction for the longest sound waves, which phono3py's mesh samples poorly, gives 10% of the conductivity. In grains of 100 nm, whose walls scatter every phonon, it is 1.40 W/(m K), or 64% as much. Of the heat in those grains, tunnelling aside, half is carried below 33 cm⁻¹ and nine tenths below 80, and the lowest three branches carry 70%. With the bulk crystal's tunnelling, the conductivity within such a grain is 1.48 W/(m K) along a, 1.48 along b and 1.23 along c. Tunnelling isn't calculated again for the mean values without four-phonon scattering, with one isotope of each element and in grains, but is held at 0.07 W/(m K).", "By the fitted force constants, the lowest optical mode at Γ is 43 cm⁻¹, moving the atoms mostly perpendicular to c, with 63% of its kinetic energy on Te, 26% on Cd and 11% on Mg; and the lowest mode of the waves that double the cell, at R, is 28 cm⁻¹, moving the atoms mostly perpendicular to c, with 53% of its kinetic energy on Cd and 47% on Te. Under 40 cm⁻¹ the fit can be off by tens of cm⁻¹, and can hide a weak instability.", "A separate calculation of its harmonic spectrum, by frozen waves, found no imaginary mode at its own wavevectors."]}, "run_times": {"this_property": ["Drawing of randomly displaced supercells: 1 s on 4 vCPUs (AMD EPYC).", "r²SCAN+rVV10 single point, 66 runs: from 7 s (28 atoms, 8 k-points) to 24 s (28 atoms, 16 k-points) on 16 vCPUs, summing to 13 min.", "r²SCAN+rVV10 single point, 66 runs: from 8 s (16 atoms, 2×2×2 k-mesh) to 33 s (24 atoms, 2×2×2 k-mesh) on 4 vCPUs, summing to 22 min.", "r²SCAN DFPT permittivity and Born charges with their ground state (4 atoms, 108 k-points, further k-points of its own for the field's response): 43 s on 4 vCPUs (Intel Xeon 6975P-C).", "phono3py and FourPhonon, phonon Boltzmann transport with three-phonon scattering and randomly sampled four-phonon processes, after a fit of force constants to given forces (4 atoms, 3,757 three-phonon q-points): 2.4 min on 16 vCPUs (Intel Xeon).", "Together these used 5.7 vCPU-hours."]}}